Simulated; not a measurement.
{"formula": "BaV2O5(SeO3)", "space_group": "Pnma", "property": "relaxed structure and ground state", "method": {"name": "r²SCANh", "program": "dft", "in_general": "The crystal is relaxed with density functional theory in a plane-wave PAW code, using r²SCANh, a hybrid of r²SCAN with a tenth of exact exchange, with spin. DFT starts from a learned potential's guess (PET-MAD or PET-OMat) where that lies near the starting structure, and from the starting structure too where the guess goes far. A few collinear magnetic orders are tried wherever a moment survives, and the relaxation keeps the starting symmetry unless such an order lowers it. All this is at 0 K, for perfectly ordered crystals, without zero-point energy, spin–orbit coupling, a Hubbard U or long-range dispersion forces. Here r²SCAN relaxes each crystal first and searches its magnetic orders. r²SCANh then relaxes it again on a coarser k-mesh, and its energy is corrected to the usual mesh by the change that r²SCAN shows between the two. That leaves an error of about 2 meV per atom in an insulator, and up to 20 in a metal. Where both functionals give a crystal no moments and a gap of over 0.15 eV, and r²SCAN shows that the coarser mesh displaces its structure, that is corrected in the same way."}, "structure": {"cell": {"a": 14.042, "b": 5.348, "c": 9.005}, "sites": [["Ba", "4c", 0.078, 0.25, 0.1991], ["V", "4c", 0.2865, 0.25, 0.44], ["V", "4c", 0.3387, 0.25, 0.031], ["Se", "4c", 0.1021, 0.25, 0.7802], ["O", "4c", 0.2752, 0.25, 0.1866], ["O", "4c", 0.304, 0.25, 0.6125], ["O", "4c", 0.4499, 0.25, 0.0788], ["O", "4c", 0.4854, 0.25, 0.7362], ["O", "8d", 0.1124, 0.0045, 0.9054], ["O", "8d", 0.1935, 0.0133, 0.4221]], "relaxed_in": "r²SCANh", "starting_structure": "a measured one from the Crystallography Open Database", "before_relaxation": {"space_group": "Pnma", "cell": {"a": 13.929, "b": 5.379, "c": 8.985}, "sites": [["Ba", "4c", 0.0768, 0.25, 0.1924], ["V", "4c", 0.2851, 0.25, 0.4332], ["V", "4c", 0.3419, 0.25, 0.0232], ["Se", "4c", 0.1009, 0.25, 0.779], ["O", "4c", 0.2772, 0.25, 0.18], ["O", "4c", 0.3011, 0.25, 0.6082], ["O", "4c", 0.4542, 0.25, 0.073], ["O", "4c", 0.4826, 0.25, 0.74], ["O", "8d", 0.1099, 0.0047, 0.9034], ["O", "8d", 0.1913, 0.0127, 0.4135]]}}, "values": {"volume_Å3_per_atom": 14.09, "density_g_per_cm3": 4.38, "band_gap_eV": 2.98, "least_direct_gap_eV": 3.04, "magnetic_order": "none"}, "measured": ["Measured at an unlisted temperature: a = 13.929 Å, b = 5.379 Å and c = 8.985 Å (Yeon et al., Inorganic Chemistry, 2011; COD 4327889). The relaxed volume is 0.5% larger. In the measured cell, the relaxed fractional coordinates put every atom within 0.09 Å of its measured place."], "notes_on_the_results": {"notes": ["Relaxed BaV₂O₅(SeO₃): space group Pnma, 48 atoms in the primitive cell, 14.09 Å³ per atom, 4.38 g/cm³", "Neighbours: Ba has 12 O at 2.69 to 3.24 Å. V1 has 6 O (1 at 1.57, 4 at 1.83 to 1.99 and 1 at 2.29 Å) [VO₆ octahedron, uneven bonds, angles 82 to 101°]. V2 has 4 O (1 at 1.62, 1 at 1.66 and 2 at 1.77 Å) [VO₄ tetrahedron, angles 105 to 113°]. Se has 3 O (1 at 1.64 and 2 at 1.74 Å) [SeO₃ trigonal pyramid]. O1 has 2 V at 1.66 and 2.29 Å (144° apart) and 1 Ba at 2.77 Å. O2 has 1 V at 1.57 Å and 2 Ba at 3.24 Å. O3 has 1 V at 1.62 Å and 1 Ba at 2.69 Å. O4 has 1 Se at 1.64 Å and 2 Ba at 2.84 Å. O5 has 1 Se at 1.74 Å, 1 V at 1.99 Å (Se–O–V 133°) and 2 Ba at 2.99 and 3.14 Å. O6 has 2 V at 1.77 and 1.83 Å (133° apart) and 1 Ba at 2.88 Å. The shortest V–V distance is 3.30 Å and Ba–V 3.64 Å.", "DFT ends in this structure both from the starting structure and from a learned potential's guess. Those two relaxations were in r²SCAN, from whose result r²SCANh went on.", "Formation energy: −2.327 eV per atom, from bcc Ba (space group Im-3m), bcc V (space group Im-3m), trigonal Se (space group P3_121) and O₂ molecules.", "Magnetism: no moments.", "r²SCAN had relaxed the crystal to 14.17 Å³ per atom.", "Band gap (r²SCANh): 2.98 eV, indirect, from the zone-boundary point k = (0, 0.5, 0.5) to Γ. The least direct gap is 3.04 eV, at Γ. On this structure r²SCAN's gap is 2.17 eV, and its least direct gap is 2.24 eV. Here k is in the reciprocal axes of the conventional cell."]}, "run_times": {"this_calculation": ["The learned potential PET-OMat, first guess at the structure, which DFT may not use (48 atoms): 17 s on 4 vCPUs (AMD EPYC).", "r²SCAN single point, 4 runs (48 atoms): from 16 s (16 k-points, spin-polarised) to 29 s (60 k-points) on 16 vCPUs, summing to 78 s.", "r²SCAN single point (48 atoms, 8 k-points): 27 s on 4 vCPUs (AMD EPYC).", "r²SCAN relaxation, 2 runs (48 atoms): 14 s (12 k-points, 8 steps) and 44 s (16 k-points, 10 steps) on 16 vCPUs (AMD EPYC).", "r²SCANh relaxation (48 atoms, 8 k-points, 8 steps): 2.1 min on 32 vCPUs (AMD EPYC).", "r²SCAN single point with band energies, 2 runs (48 atoms, 16 k-points): 15 s (bands at 10 k-points) and 39 s (bands at 47 k-points) on 16 vCPUs (Intel Xeon).", "r²SCANh single point with band energies (48 atoms, 20 k-points, bands at 1 k-point): 87 s on 32 vCPUs (Intel Xeon).", "Together these used 2.8 vCPU-hours."]}}